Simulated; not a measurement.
{"formula": "La2CuZn4Ge3", "space_group": "P-4m2", "property": "relaxed structure and formation energy", "method": {"name": "r²SCAN", "program": "dft", "known_error": "On alloys and other crystals with few anions or none in our tests, it missed measured formation enthalpies by 0.05 eV per atom and volumes by 1.5% on average. Its competing phases and elements may have used any of our builds. Put on one zero, their energies agreed within 0.13 meV per atom in nine of ten, but about one magnetic run in fifty ended in another state."}, "notes": ["A learned potential took the relaxation's first steps, and DFT finished it. No distortion of lower symmetry was looked for, except any that an order of spins or orbitals brings, so the crystal may be unstable against one.", "The hull is built from a list of measured and predicted phases of these elements, in the same method. Most of those were relaxed by a learned potential and then loosely by DFT, which in a few left the potential's cell as it was.", "In our tests the cohesive energies of 22 transition metals missed by 0.4 eV per atom on average, and a compound carries its elements' errors in proportion.", "The states at the Fermi level are averaged over about 0.1 eV.", "A label such as Zn1 counts that element's sites, in the structure's order.", "The formation energy is relative to double hcp La, fcc Cu, hcp Zn and diamond Ge.", "Our list of phases has no other structure of this formula, so none was compared."], "values": {"formation_energy_eV_per_atom": -0.519, "energy_above_hull_meV_per_atom": 40, "cohesive_energy_eV_per_atom": 3.45, "band_gap_eV": 0.0, "states_at_fermi_level_per_eV_per_atom": 0.17, "unenhanced_sommerfeld_coefficient_mJ_per_K2_per_mol_of_atoms": 0.41, "density_g_per_cm3": 7.15, "volume_Å3_per_atom": 19.07, "magnetic_order": "none", "dimensions_of_bonding": 3, "is_polar": false, "nearest_neighbours_Å": {"Cu–Zn": 2.49, "Zn–Ge": 2.49, "La–Ge": 3.25}, "neighbours": {"La": "6 Ge (4 at 3.25 and 2 at 3.34 Å), 8 Zn (4 at 3.28 and 4 at 3.42 Å) and 2 Cu at 3.34 Å", "Cu": "4 Zn at 2.49 Å, 4 Ge at 3.02 Å and 4 La at 3.34 Å [distorted cuboctahedron]", "Zn1 and Zn2": "4 Ge at 2.58 Å, 4 Zn at 3.02 Å and 4 La at 3.42 Å", "Zn3": "3 Ge at 2.49 Å, 2 Cu at 2.49 Å and 4 La at 3.28 Å", "Ge1": "4 Zn at 2.49 Å, 4 Cu at 3.02 Å and 4 La at 3.34 Å [distorted cuboctahedron]", "Ge2": "5 Zn (1 at 2.49 and 4 at 2.58 Å) and 4 La at 3.25 Å"}, "lowest_mixture_of_other_formulas": [{"formula": "La2Zn6Ge3", "space_group": "P-62m", "share_of_atoms": 0.55, "formation_energy_eV_per_atom": -0.513, "structure_is_from": "the Materials Project"}, {"formula": "LaCu2Ge2", "space_group": "I4/mmm", "share_of_atoms": 0.25, "formation_energy_eV_per_atom": -0.601, "structure_is_from": "the Materials Project"}, {"formula": "LaZn3Ge", "space_group": "Cmcm", "share_of_atoms": 0.125, "formation_energy_eV_per_atom": -0.533, "structure_is_from": "Alexandria"}, {"formula": "LaZnGe", "space_group": "P6_3/mmc", "share_of_atoms": 0.075, "formation_energy_eV_per_atom": -0.802, "structure_is_by_analogy": true}], "energy_above_that_mixture_meV_per_atom": 40}, "structure": {"cell": {"a": 4.266, "c": 10.476}, "sites": [["La", "2g", 0, 0.5, 0.2452], ["Cu", "1a", 0, 0, 0], ["Zn", "1c", 0.5, 0.5, 0.5], ["Zn", "1d", 0, 0, 0.5], ["Zn", "2g", 0, 0.5, 0.8767], ["Ge", "1b", 0.5, 0.5, 0], ["Ge", "2g", 0, 0.5, 0.6394]], "relaxed_in": "r²SCAN", "before_relaxation": {"source": "a calculated one from the Alexandria database", "space_group": "P-4m2", "cell": {"a": 4.295, "c": 10.58}, "sites": [["La", "2g", 0, 0.5, 0.2461], ["Cu", "1a", 0, 0, 0], ["Zn", "1c", 0.5, 0.5, 0.5], ["Zn", "1d", 0, 0, 0.5], ["Zn", "2g", 0, 0.5, 0.876], ["Ge", "1b", 0.5, 0.5, 0], ["Ge", "2g", 0, 0.5, 0.6404]]}}, "notes_on_the_results": {"notes": ["No lower state came from starting with parallel spins."]}, "run_times": {"relaxation_and_ground_state": ["The learned potential PET-MAD, first guess at the structure, which DFT may not use (10 atoms): 13 s on 4 vCPUs (AMD EPYC).", "r²SCAN single point, 5 runs (10 atoms): from 13 s (192 k-points, light settings) to 29 s (486 k-points) on 4 vCPUs (AMD EPYC), summing to 1.7 min.", "r²SCAN relaxation (10 atoms, 196 k-points, 5 steps): 26 s on 4 vCPUs (AMD EPYC).", "r²SCAN single point with band energies (10 atoms, 256 k-points, bands at 126 k-points): 16 s on 16 vCPUs (AMD EPYC).", "Together these used 14 vCPU-minutes."]}}